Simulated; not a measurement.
{"formula": "Sc2IrAgC", "space_group": "P4/mmm", "property": "Mössbauer parameters", "of": {"nucleus": "193Ir"}, "method": {"name": "r²SCAN", "program": "dft", "known_error": "These runs use's own PAW data, which differ from the ground state's."}, "notes": ["Spin–orbit coupling is left out, which can move the gradients at and beside Ir. In our tests it moved some heavy elements' by next to nothing, and Bi's in Bi₂Se₃ by over half."], "structure": {"cell": {"a": 4.614, "c": 3.842}, "sites": [["Sc", "2e", 0, 0.5, 0.5], ["Ir", "1a", 0, 0, 0], ["Ag", "1c", 0.5, 0.5, 0], ["C", "1b", 0, 0, 0.5]], "relaxed_in": "r²SCAN", "starting_structure": "a calculated one from the Alexandria database"}, "values": {"sites": {"Ir": {"isomer_shift_mm_per_s": 1.25, "quadrupole_splitting_mm_per_s": -9.12, "Vzz_1e21_V_per_m2": -59.2, "asymmetry": 0, "Vzz_axis": "along c (towards a neighbouring C)"}}}, "ground_state": {"method": "r²SCAN", "program": "dft", "energy_above_hull_meV_per_atom": 90, "magnetic_order": "none"}, "notes_on_the_results": {"notes": ["The parameters are for atoms at rest. Velocities are for the γ ray of 73 keV. The splitting has the sign of eQVzz, for the ground level's tabulated quadrupole moment Q of +751 mb (Stone, IAEA, INDC(NDS)-0833, 2021).", "By Löwdin's projections in the DFT code, Ir's d orbitals hold 7.81 electrons, and dxy + dx²−y² − (dxz + dyz)/2 − dz² is +0.59, with z along the axis of Vzz. These counts move charge from anions to cations, so they compare only between sites with like neighbours, and to about 0.03 electron. A positive imbalance makes Vzz more positive, but uneven p orbitals, which aren't counted, often outweigh it.", "The isomer shift is against Ir metal, from the density at the nucleus by a straight line that is fitted to the measured shifts of 7 sites. So few sites make the known error itself unsure, and five of them are complex ions, which we calculated in salts of our own choice."]}, "run_times": {"this_property": ["r²SCAN single point with electric field gradients (5 atoms, 4,732 k-points): 64 s on 4 vCPUs (Intel Xeon).", "r²SCAN single point with electric field gradients on a coarser k-mesh as a check (5 atoms, 2,156 k-points): 41 s on 4 vCPUs (Intel Xeon).", "r²SCAN single point (5 atoms, 1,024 k-points): 12 s on 4 vCPUs (AMD EPYC).", "Together these used 7.8 vCPU-minutes."]}}